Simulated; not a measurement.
{"formula": "Ba3Ce2ZrAs6", "space_group": "C2/m", "property": "effective masses", "method": {"name": "r²SCAN+rVV10 without spin–orbit coupling or phonons, as the bare bands' conductivity masses, averaged over each edge's carriers at 300 K", "program": "The DFT code and BoltzTraP2 26.3.1", "known_error": "We have no test on f bands, whose masses depend strongly on the functional."}, "notes": ["A carrier's mass is the harmonic mean over directions.", "The distance to the next band is the least at one k-point, among the states within 0.1 eV of the edge.", "Spin–orbit coupling splits a degenerate valence top, and can make the holes' density-of-states mass lighter.", "Coordinates of k are in the reciprocal axes of the conventional cell.", "The remaining notes are on the crystal's structure and ground state.", "r²SCAN leaves the 4f electron of trivalent Ce at the Fermi level, which can make an insulator a metal. A partly filled 4f shell has several states in r²SCAN, and a calculation can end in one that is up to 0.1 eV per atom above the lowest."], "caution": "Some of these results are doubtful; see the notes after them.", "values": {"electron_mass_mₑ": 1.1, "electron_masses_by_direction_mₑ": {"at 11° from [101]": 0.99, "along b": 1.1, "at 14° from [10−1]": 1.1}, "electron_density_of_states_mass_mₑ": 1.8, "effective_density_of_conduction_states_at_300_K_per_cm3": 6.1e+19, "conduction_bottom_at": "zone-boundary point k = (0, 1, 0)", "distance_to_the_next_conduction_band_eV": 0.04, "hole_mass_mₑ": 0.92, "hole_masses_by_direction_mₑ": {"along b": 0.81, "along a": 0.81, "normal to the ab plane": 1.3}, "hole_density_of_states_mass_mₑ": 1.6, "effective_density_of_valence_states_at_300_K_per_cm3": 5.1e+19, "valence_top_at": "Γ", "distance_to_the_next_valence_band_eV": 0.0}, "structure": {"cell": {"a": 7.414, "b": 12.838, "c": 7.799, "beta": 108.48}, "sites": [["Ba", "2a", 0, 0, 0], ["Ba", "4g", 0, 0.3321, 0], ["Ce", "4h", 0, 0.1664, 0.5], ["Zr", "2d", 0, 0.5, 0.5], ["As", "4i", 0.2472, 0, 0.7047], ["As", "8j", 0.2284, 0.3394, 0.7036]], "relaxed_in": "r²SCAN+rVV10", "starting_structure": "a calculated one from the Alexandria database"}, "ground_state": {"method": "r²SCAN+rVV10", "program": "dft", "energy_above_hull_meV_per_atom": 22, "magnetic_order": "none"}, "notes_on_the_results": {"notes": ["Two bands meet at the valence top, to within 5 meV.", "The conduction band may be cerium's 4f, which r²SCAN misplaces.", "The remaining notes are on the crystal's structure and ground state.", "In r²SCAN+rVV10, a gap as narrow as this crystal's is often half the real one, or less.", "Its Ce comes out tetravalent, with no moment, which is doubtful in a compound without N, O, F or Cl: in our tests Ce was trivalent in all 30 such compounds that had a gap and a measured structure, though most of their formulas ask for that. So the real crystal, if it exists, may have moments on Ce, and then a narrower gap or none, whatever the method's usual error."]}, "run_times": {"this_property": ["r²SCAN+rVV10 single point with band energies, 6 runs (12 atoms, 80 k-points): from 12 s (bands at 53 k-points) to 48 s (bands at 320 k-points) on 16 vCPUs (Intel Xeon), summing to 3.5 min.", "BoltzTraP2, band interpolation and Boltzmann transport (12 atoms, 17 bands, 752 irreducible k-points): 33 s on 4 vCPUs (AMD EPYC).", "Together these used 57 vCPU-minutes."]}}